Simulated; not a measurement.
{"formula": "La5SnSi2", "space_group": "I4/mcm", "property": "relaxed structure and formation energy", "method": {"name": "r²SCAN", "program": "dft", "known_error": "On alloys and other crystals with few anions or none in our tests, it missed measured formation enthalpies by 0.05 eV per atom and volumes by 1.5% on average. Its competing phases and elements may have used any of our builds. Put on one zero, their energies agreed within 0.13 meV per atom in nine of ten, but about one magnetic run in fifty ended in another state."}, "notes": ["A learned potential took the relaxation's first steps, and DFT finished it. No distortion of lower symmetry was looked for, except any that an order of spins or orbitals brings, so the crystal may be unstable against one.", "The values with spin–orbit coupling rest on a further run, with no atom moved and the spins started along c. All the others leave it out.", "The hull is built from a list of measured and predicted phases of these elements, in the same method. Most of those were relaxed by a learned potential and then loosely by DFT, which in a few left the potential's cell as it was.", "The states at the Fermi level are averaged over about 0.1 eV.", "A label such as La1 counts that element's sites, in the structure's order.", "The formation energy is relative to double hcp La, grey Sn and diamond Si.", "Our list of phases has no other structure of this formula, so none was compared.", "r²SCAN puts grey tin, the reference for Sn, about 0.1 eV per atom too far below white tin, the metal (against the real difference in Mehl et al., arXiv:2010.07168). So a metal's formation energy can be about 0.1 eV too high for each Sn atom, as our fit to measured intermetallics also finds, with a wide scatter. That changes its energy above the hull only where elemental Sn is a competing phase.", "r²SCAN can give a metal moments that are too large, or that the real one lacks, and can choose the wrong order."], "structure": {"cell": {"a": 8.139, "c": 14.703}, "sites": [["La", "4c", 0, 0, 0], ["La", "16l", 0.1757, 0.6757, 0.1402], ["Sn", "4a", 0, 0, 0.25], ["Si", "8h", 0.3877, 0.8877, 0]], "relaxed_in": "r²SCAN", "before_relaxation": {"source": "a calculated one from the Alexandria database", "space_group": "I4/mcm", "cell": {"a": 8.112, "c": 14.596}, "sites": [["La", "4c", 0, 0, 0], ["La", "16l", 0.175, 0.675, 0.14], ["Sn", "4a", 0, 0, 0.25], ["Si", "8h", 0.3844, 0.8844, 0]]}}, "values": {"formation_energy_eV_per_atom": -0.744, "energy_above_hull_meV_per_atom": 0, "cohesive_energy_eV_per_atom": 4.78, "band_gap_eV": 0.0, "states_at_fermi_level_per_eV_per_atom": 0.77, "unenhanced_sommerfeld_coefficient_mJ_per_K2_per_mol_of_atoms": 1.82, "density_g_per_cm3": 5.93, "volume_Å3_per_atom": 30.44, "magnetic_order": "ferromagnetic", "kind_of_order_is_decided_in_this_method": true, "net_moment_μB_per_formula_unit": 1.11, "formation_energy_with_spin_orbit_eV_per_atom": -0.746, "band_gap_with_spin_orbit_eV": 0.0, "states_at_fermi_level_with_spin_orbit_per_eV_per_atom": 0.77, "dimensions_of_bonding": 3, "is_polar": false, "nearest_neighbours_Å": {"Si–Si": 2.59, "La–Si": 3.16, "La–Sn": 3.41}, "neighbours": {"La1": "4 Si at 3.29 Å, 8 La at 3.64 Å and 2 Sn at 3.68 Å", "La2": "3 Si (2 at 3.16 and 1 at 3.19 Å), 2 Sn at 3.41 Å and 9 La at 3.64 to 4.25 Å", "Sn": "10 La (8 at 3.41 and 2 at 3.68 Å)", "Si": "1 Si at 2.59 Å and 8 La (4 at 3.16, 2 at 3.19 and 2 at 3.29 Å)"}, "lowest_mixture_of_other_formulas": [{"formula": "La5Si3", "space_group": "I4/mcm", "share_of_atoms": 0.5, "formation_energy_eV_per_atom": -0.676, "structure_is_from": "the Materials Project"}, {"formula": "La5Sn2Si", "space_group": "Pnma", "share_of_atoms": 0.5, "formation_energy_eV_per_atom": -0.807, "structure_is_by_analogy": true}], "energy_above_that_mixture_meV_per_atom": -2}, "notes_on_the_results": {"notes": ["The relaxed crystal is itself among the listed phases, one from Alexandria."]}, "run_times": {"relaxation_and_ground_state": ["The learned potential PET-MAD, first guess at the structure, which DFT may not use (16 atoms): 11 s on 4 vCPUs (AMD EPYC).", "r²SCAN single point, 2 runs (16 atoms): 21 s (5×5×5 k-mesh, light settings) and 29 s (3×3×3 k-mesh, spin-polarised) on 4 vCPUs (AMD EPYC).", "r²SCAN single point, 12 runs (spin-polarised): from 18 s (16 atoms, 128 k-points, light settings) to 2.2 min (64 atoms, 50 k-points) on 16 vCPUs (AMD EPYC), summing to 11 min.", "r²SCAN relaxation, 3 runs (spin-polarised): from 35 s (16 atoms, 5×5×5 k-mesh, 4 steps) to 2.8 min (64 atoms, 32 k-points, 5 steps) on 16 vCPUs (AMD EPYC), summing to 4.5 min.", "r²SCAN single point with band energies (16 atoms, 200 k-points, bands at 61 k-points, spin-polarised): 52 s on 16 vCPUs (AMD EPYC).", "r²SCAN single point with density of states (16 atoms, 75 k-points, 600-point k-mesh for the density of states, spin-polarised): 37 s on 16 vCPUs (AMD EPYC).", "r²SCAN+SOC single point with density of states (16 atoms, 75 k-points, 600-point k-mesh for the density of states): 3.1 min on 16 vCPUs (AMD EPYC).", "Together these used 5.3 vCPU-hours."]}}